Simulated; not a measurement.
{"formula": "Sr2RhC2", "space_group": "P-3m1", "property": "orbital make-up of the electronic states", "method": {"name": "r²SCAN, with Löwdin's projections of the states", "program": "our DFT code", "known_error": "In our tests on 61 crystals, our DFT code and VASP agreed within 0.05 eV on a centre and 1 point on a share nine times in ten, but another choice of orbitals often changes a share by 10 to 60% of itself, and typically moves a centre by 0.1 eV, or by 0.3 for an early metal's d and 0.7 for a metal's p."}, "notes": ["Our DFT code projects the states on free atoms' orbitals, made orthogonal by Löwdin's method, and our own script averages over energy, so counts and shares are approximate.", "A shell's centre is the mean energy of the middle 80% of its filled states, over all its element's atoms, and its marks are the means around their 10% and 90% points. Its count includes its share of the bonds, so a formally empty shell has one too.", "Energies are from the Fermi level, and states are counted down to −12 eV, or −17 for C 2p. A shell may have gaps between its marks, so its centre is a mean and needn't be a level. Weight in a distant band can pull a mark far out, and the centre too.", "Densities of states are of both spins, and are converged to about 5%, except beside narrow peaks and in dips. Those at the Fermi level are averaged over about 0.1 eV, so beside a steep edge they take in its tail.", "The rest of the states lies in shells that aren't named, such as most elements' outer s, or in no orbital, as between the atoms. Most metals' empty p shells aren't projected on, so their neighbours' counts and shares take in part of that weight.", "The empty d shell of Sr is projected on for the shares, and not for the counts.", "The d shell of Sr is wide enough to take in part of the neighbours' states, so its weight at the Fermi level can be too high."], "caution": "The crystal's structure or ground state is in some doubt; see the notes after the results.", "values": {"filled_shells": {"Rh 4d": {"electrons_per_atom": 8.6, "centre_eV": -2.69, "lower_mark_eV": -5.2, "upper_mark_eV": -1.9}, "C 2p": {"electrons_per_atom": 3.4, "centre_eV": -5.38, "lower_mark_eV": -10.2, "upper_mark_eV": -2.2}}, "states_at_the_fermi_level_per_eV_per_atom": 0.56, "mean_states_per_eV_per_atom_in_ranges_from_the_fermi_level": {"−1.5 to 0 eV": 0.16, "−0.3 to 0 eV": 0.34, "0 to 0.3 eV": 0.54, "0 to 1.5 eV": 0.53}, "shares_at_the_fermi_level_percent": {"Sr 4d": 54, "C 2p": 14, "Rh 4d": 10, "the rest": 22}, "states_at_the_fermi_level_per_eV_per_atom_of_its_element": {"Sr 4d": 0.75, "Rh 4d": 0.27, "C 2p": 0.2}}, "structure": {"cell": {"a": 4.766, "c": 5.327}, "sites": [["Sr", "2d", "1/3", "2/3", 0.259], ["Rh", "1a", 0, 0, 0], ["C", "2c", 0, 0, 0.3778]], "relaxed_in": "r²SCAN", "starting_structure": "a calculated one, made by putting other elements into a structure from the Materials Project or the Crystallography Open Database and relaxing it with the learned potential PET-OMat"}, "ground_state": {"method": "r²SCAN", "program": "our DFT code", "energy_above_hull_meV_per_atom": 0, "magnetic_order": "ferromagnetic", "kind_of_order_is_decided_in_this_method": false}, "notes_on_the_results": {"notes": ["Within 1.5 eV of the Fermi level the density of states, per eV and atom and averaged over about 0.1 eV, is highest (0.78) at +1.45 eV. Unaveraged, it is under 0.002, as in a gap or a very light band, from about −1.38 to −1.08 eV.", "The remaining notes are on the crystal's structure and ground state.", "The magnetic order is undecided, since no order with opposed spins was tried. DFT often gives a metal weak moments that the real one lacks, so this one's may not be real."]}, "run_times": {"this_property": ["Our DFT code, r²SCAN single point with density of states, 4 runs (5 atoms, 3,328-point k-mesh for the density of states, spin-polarised): from 18 s (567 k-points) to 30 s (1,690 k-points) on 16 vCPUs (AMD EPYC), summing to 98 s.", "Of these, the runs added for the analysis of the shells (methods run: r²SCAN) used 13 vCPU-minutes.", "Of these, the runs added for the analysis of the Fermi level (methods run: r²SCAN) used 13 vCPU-minutes.", "A calculation may also rest on runs that weren't added for it."]}}